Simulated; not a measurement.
{"formula": "Mg2Cu", "space_group": "Fddd", "property": "the formation energy and the cohesive energy", "method": {"name": "the RPA on formation and cohesion, starting from the crystal as relaxed in r²SCAN", "program": "VASP 6.6.1", "as_run": ["VASP calculated the energy by the RPA, with exact exchange, on r²SCAN's orbitals, for the structure that r²SCAN relaxed, and moved no atom."], "by_quantity": ["formation energy, cohesive energy: RPA"], "in_general": "Exact exchange plus correlation in the random-phase approximation (RPA), on r²SCAN's orbitals, for the relaxed crystal, its elements and most free atoms, without vibrations. It takes metals and magnets. In our tests it missed 41 measured formation enthalpies by 0.05 eV per atom on average, and r²SCAN by 0.07. Twelve light insulators' cohesive energies were 0.1 to 0.4 eV per atom below the measurements in Goldzak et al. (2022). VASP gives the exchange and correlation energies. In a second check, our DFT code repeats them for the crystal and most elements, but no free atom. Our own scripts combine and extrapolate runs with several cutoffs, k-meshes, boxes and frozen cores.", "caveats": ["The error is judged from the changes with the k-mesh and from tests against a second program. The cohesive energy's error also has an allowance for the free atoms, which is largest, and partly a guess, for an open d shell. Both errors leave out the RPA's own error.", "The RPA's orbitals, r²SCAN's and not PBEsol's, were chosen here partly because they matched measured energies and volumes slightly better, in tests that may have included this crystal."]}, "notes": ["VASP calculated the energy by the RPA, with exact exchange, on r²SCAN's orbitals, for the structure that r²SCAN relaxed, and moved no atom.", "The error is judged from the changes with the k-mesh and from tests against a second program. The cohesive energy's error also has an allowance for the free atoms, which is largest, and partly a guess, for an open d shell. Both errors leave out the RPA's own error. Between two forms of one formula the elements cancel, which usually leaves an error of 0.01 to 0.025 eV per atom. The calculations went as far as 36 k-points for Mg₂Cu, with reduced cutoffs on the finest mesh."], "structure": {"origin_choice": 2, "cell": {"a": 5.221, "b": 8.96, "c": 18.2}, "sites": [["Mg", "16f", 0.125, 0.2909, 0.125], ["Mg", "16g", 0.125, 0.125, 0.5413], ["Cu", "16g", 0.125, 0.125, 0.2515]], "relaxed_in": "r²SCAN", "starting_structure": "a measured one from the Crystallography Open Database"}, "values": {"formation_energy_by_the_RPA_in_eV_per_atom": -0.1, "cohesive_energy_by_the_RPA_in_eV_per_atom": 2.1}, "notes_on_the_results": {"notes": ["Formation energy by the RPA: −0.10 ± 0.03 eV per atom, from hcp Mg (space group P6_3/mmc) and fcc Cu (space group Fm-3m), whose energies were found beforehand. Solid Mg and Cu are as r²SCAN+rVV10 relaxed them.", "r²SCAN itself gives a formation energy of −0.095 eV per atom.", "Cohesive energy by the RPA: 2.10 ± 0.06 eV per atom, from free atoms, without zero-point motion. For comparison, it gives 1.37 for hcp Mg and 3.26 for fcc Cu, in eV per atom.", "r²SCAN itself gives a cohesive energy of 2.53 eV per atom."], "on_the_method": {"uncertainty_of_the_calculation": {"formation energy": "0.03 eV per atom", "cohesive energy": "0.06 eV per atom"}}}, "run_times": {"this_calculation": ["Choice of k-meshes: 1 s on 4 vCPUs (AMD EPYC).", "VASP, r²SCAN ground state (12 atoms, 12×12×12 k-mesh): 32 min on 16 vCPUs (AMD EPYC).", "VASP, RPA@r²SCAN total energy with its ground state (12 atoms, 2×2×2 k-mesh, 540 eV cutoff, all bands, 360 eV response cutoff): 4.2 h on 32 vCPUs (AMD EPYC).", "VASP, RPA@r²SCAN total energy at reduced cutoffs with its ground state, 3 runs (12 atoms, 400 eV cutoff, bands to 205 eV, 140 eV response cutoff): from 9.8 min (2×2×2 k-mesh) to 89 min (36 k-points) on 32 vCPUs (AMD EPYC), summing to 2.2 h.", "Together these used 215 vCPU-hours."]}}